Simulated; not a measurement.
{"formula": "SmPdGa", "space_group": "Pnma", "property": "surface energy and work function", "of": {"face": "(1 0 1)", "termination": "Sm, with Pd at 0.09 Å, Sm at 0.21 Å and Ga at 0.36 Å beneath it as cut"}, "method": {"name": "r²SCAN on a slab", "program": "our DFT code", "known_error": "In our r²SCAN tests, work functions were 0.2 eV too low on average and up to 0.7 (37 faces of 16 crystals), and five elements' mean surface energies within 21% of measurement; compounds' are untested."}, "notes": ["The surface stress is rough: in our test on one face of a metal, it went from 0.8 to 1.9 N/m with the mesh and the thickness.", "The cut breaks 12.8 Sm–Ga (3.22 to 3.25 Å), 12.8 Sm–Pd (2.93 to 3.24 Å), 12.8 Sm–Sm (3.64 to 3.77 Å) and 4.3 Pd–Ga (2.62 Å) bonds per nm², for the two new faces together.", "The slab is bare and stoichiometric. A learned potential (PET-OMat) chose its cut and starting positions, from which r²SCAN relaxed it. A reconstruction may have been missed, and no other thickness was tried.", "The remaining notes are on the crystal's structure and ground state.", "Sm is calculated as trivalent, with its 4f electrons held in the core, so their moment and levels are left out. Its PAW file is pslibrary's, regenerated with an added f projector that was set by agreement with VASP."], "caution": "The crystal's structure or ground state is in some doubt; see the notes after the results.", "values": {"surface_energy_J_per_m2": 1.07, "work_function_eV": 3.05, "tensile_surface_stress_averaged_over_directions_N_per_m": 1.2, "outer_atoms_move_out_from_slab_middle_A": {"Sm": -0.14}}, "structure": {"cell": {"a": 7.096, "b": 4.502, "c": 7.617}, "sites": [["Sm", "4c", 0.0198, 0.25, 0.1981], ["Pd", "4c", 0.2889, 0.25, 0.9059], ["Ga", "4c", 0.1754, 0.25, 0.5779]], "relaxed_in": "r²SCAN", "starting_structure": "a calculated one from the Materials Project", "slab": {"atoms": 24, "thickness_A": 10.4, "surface_cell": {"a": 4.5, "b": 10.41, "gamma": 90.0}}}, "ground_state": {"method": "r²SCAN", "program": "our DFT code", "energy_above_hull_meV_per_atom": 0, "magnetic_order_without_4f_moments": "none"}, "notes_on_the_results": {"notes": ["The remaining notes are on the crystal's structure and ground state.", "Learned potentials relaxed some other structures of this formula and put them higher, and DFT didn't calculate them, so one may still be lower."]}, "run_times": {"this_property": ["The learned potential PET-OMat, first guess at the structure, which DFT may not use (12 atoms): 9 s on 4 vCPUs (Intel Xeon).", "The learned potential PET-OMat, screening and relaxations of candidate slabs, 3 runs (at most 112 atoms): from 37 s (1 face) to 3.4 min (13 faces) on 16 vCPUs (Intel Xeon), summing to 4.6 min.", "Our DFT code, r²SCAN relaxation in a fixed cell (24 atoms, 32 k-points, cell with vacuum, 7 steps): 1.7 min on 4 vCPUs (Intel Xeon 6975P-C).", "Our DFT code, r²SCAN relaxation in a fixed cell, 2 runs (24 atoms, cell with vacuum, 5 steps): 40 s (48 k-points) and 49 s (40 k-points) on 16 vCPUs.", "Our DFT code, r²SCAN single point, 3 runs: from 84 s (12 atoms, 960 k-points) to 3.1 min (12 atoms, 936 k-points) on 4 vCPUs (Intel Xeon), summing to 6.3 min.", "Our DFT code, r²SCAN single point, 3 runs: from 18 s (12 atoms, 864 k-points) to 76 s (24 atoms, 96 k-points, cell with vacuum) on 16 vCPUs, summing to 2.6 min.", "Together these used 2.9 vCPU-hours.", "These runs were for 3 cuts of its faces together."]}}